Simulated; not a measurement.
{"formula": "BaZnSbF", "space_group": "P4/nmm", "property": "orbital make-up of the electronic states", "method": {"name": "r²SCAN, with Löwdin's projections of the states", "program": "our DFT code", "known_error": "In our tests on 61 crystals, our DFT code and VASP agreed within 0.05 eV on a centre and 1 point on a share nine times in ten, but another choice of orbitals often changes a share by 10 to 60% of itself, and typically moves a centre by 0.1 eV, or by 0.3 for an early metal's d and 0.7 for a metal's p."}, "notes": ["Our DFT code projects the states on free atoms' orbitals, made orthogonal by Löwdin's method, and our own script averages over energy, so counts and shares are approximate.", "A shell's centre is the mean energy of the middle 80% of its filled states, over all its element's atoms, and its marks are the means around their 10% and 90% points. Its count includes its share of the bonds, so a formally empty shell has one too.", "What a shell has below the lowest energy that is counted, as in the 2s bands of N, O and F, is left out, so its count can be short.", "In our tests against measurement (in arXiv:1505.05245 and arXiv:2007.11150), r²SCAN put the d states of Zn and Cd 1.6 to 3.2 eV too high.", "Densities of states are of both spins, and are converged to about 5%, except beside narrow peaks and in dips. Those at the Fermi level are averaged over about 0.1 eV, so beside a steep edge they take in its tail.", "The rest of the states lies in shells that aren't named, such as most elements' outer s, or in no orbital, as between the atoms. Most metals' empty p shells aren't projected on, so their neighbours' counts and shares take in part of that weight.", "The empty d shell of Ba is projected on for the shares, and not for the counts.", "The d shell of Ba is wide enough to take in part of the neighbours' states, so its weight at the Fermi level can be too high.", "These states are calculated without spin–orbit coupling, which would split Ba 5p and Sb 5p."], "caution": "The crystal's structure or ground state is in some doubt; see the notes after the results.", "structure": {"origin_choice": 2, "cell": {"a": 4.446, "c": 9.798}, "sites": [["Ba", "2c", 0.25, 0.25, 0.351], ["Zn", "2a", 0.75, 0.25, 0], ["Sb", "2c", 0.25, 0.25, 0.8351], ["F", "2b", 0.75, 0.25, 0.5]], "relaxed_in": "r²SCAN", "starting_structure": "a measured one from the Crystallography Open Database"}, "values": {"filled_shells": {"Ba 5p": {"electrons_per_atom": 6.0, "centre_eV": -13.61, "lower_mark_eV": -13.8, "upper_mark_eV": -12.8}, "Zn 3d": {"electrons_per_atom": 10.0, "centre_eV": -7.45, "lower_mark_eV": -7.6, "upper_mark_eV": -7.2}, "Sb 5s": {"electrons_per_atom": 1.8, "centre_eV": -9.18, "lower_mark_eV": -10.3, "upper_mark_eV": -5.2}, "Sb 5p": {"electrons_per_atom": 4.7, "centre_eV": -2.27, "lower_mark_eV": -4.9, "upper_mark_eV": -0.8}, "F 2p": {"electrons_per_atom": 5.7, "centre_eV": -6.01, "lower_mark_eV": -6.3, "upper_mark_eV": -5.7}}, "states_at_the_fermi_level_per_eV_per_atom": 0.067, "mean_states_per_eV_per_atom_in_ranges_from_the_fermi_level": {"−1.5 to 0 eV": 0.3, "−0.3 to 0 eV": 0.12, "0 to 0.3 eV": 0.024, "0 to 1.5 eV": 0.038}, "shares_at_the_fermi_level_percent": {"Sb 5p": 71, "Ba 5d": 8, "Zn 3d": 2, "F 2p": 1, "the rest": 18}, "states_at_the_fermi_level_per_eV_per_atom_of_its_element": {"Ba 5d": 0.021, "Zn 3d": 0.006, "Sb 5s": 0.0, "Sb 5p": 0.19, "F 2p": 0.002}}, "ground_state": {"method": "r²SCAN", "program": "our DFT code", "energy_above_hull_meV_per_atom": 0, "magnetic_order": "none"}, "notes_on_the_results": {"notes": ["Energies are from the Fermi level, and states are counted down to −12 eV, or −17 for Ba 5p, Zn 3d and Sb 5s. A shell may have gaps between its marks, so its centre is a mean and needn't be a level. Weight in a distant band can pull a mark far out, and the centre too.", "Within 1.5 eV of the Fermi level the density of states, per eV and atom and averaged over about 0.1 eV, is highest (0.54) at the lower end of that range. Within 1.5 eV of the Fermi level it is lowest (0.021) at +0.30 eV.", "The remaining notes are on the crystal's structure and ground state.", "The ground state's bands, in r²SCAN, touch or overlap only slightly, and that functional can close a real gap."]}, "run_times": {"this_property": ["Our DFT code, r²SCAN single point with density of states, 2 runs (8 atoms, 256 k-points, 1,575-point k-mesh for the density of states): 7 to 17 s each on 16 vCPUs (AMD EPYC).", "Of these, the runs added for the analysis of the shells used 4.5 vCPU-minutes.", "Of these, the runs added for the analysis of the Fermi level used 1.9 vCPU-minutes."]}}